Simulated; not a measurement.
{"formula": "Rb2Cd2PdBr8", "space_group": "C2/m", "property": "relaxed structure and formation energy", "method": {"name": "r²SCAN+rVV10", "program": "dft"}, "notes": ["A learned potential took the relaxation's first steps, and DFT finished it. No distortion of lower symmetry was looked for, except any that an order of spins or orbitals brings, so the crystal may be unstable against one.", "The hull is built from a list of measured and predicted phases of these elements, in the same method. Most of those were relaxed by a learned potential and then loosely by DFT, which in a few left the potential's cell as it was.", "In our tests the cohesive energies of 22 transition metals missed by 0.4 eV per atom on average, and a compound carries its elements' errors in proportion.", "A label such as Br1 counts that element's sites, in the structure's order.", "The formation energy is relative to bcc Rb, hcp Cd, fcc Pd (ferromagnetic in r²SCAN+rVV10, unlike the real metal; the moments lower that metal by about 10 meV per Pd atom) and solid Br₂.", "Our list of phases has no other structure of this formula, so none was compared.", "In our tests on compounds of Rh, Ir, Pd, Pt or Au with oxygen or a halogen, the gap in r²SCAN+rVV10 was typically 30 to 50% narrower than HSE06's, which may itself be too wide."], "structure": {"cell": {"a": 12.174, "b": 7.009, "c": 9.574, "beta": 107}, "sites": [["Rb", "4i", 0.3905, 0, 0.1747], ["Cd", "4i", 0.1293, 0, 0.4064], ["Pd", "2a", 0, 0, 0], ["Br", "4i", 0.0957, 0, 0.6878], ["Br", "4i", 0.3496, 0, 0.5071], ["Br", "8j", 0.1279, 0.2402, 0.1485]], "relaxed_in": "r²SCAN+rVV10", "before_relaxation": {"source": "a calculated one from the Open Quantum Materials Database", "space_group": "C2/m", "cell": {"a": 12.314, "b": 7.367, "c": 9.925, "beta": 106.75}, "sites": [["Rb", "4i", 0.3952, 0, 0.1795], ["Cd", "4i", 0.1273, 0, 0.3959], ["Pd", "2a", 0, 0, 0], ["Br", "4i", 0.0939, 0, 0.6837], ["Br", "4i", 0.3442, 0, 0.5033], ["Br", "8j", 0.1265, 0.2331, 0.1445]]}}, "values": {"formation_energy_eV_per_atom": -1.182, "energy_above_hull_meV_per_atom": 36, "cohesive_energy_eV_per_atom": 2.77, "band_gap_eV": 1.78, "gap_is_direct": false, "least_direct_gap_eV": 1.8, "density_g_per_cm3": 4.85, "volume_Å3_per_atom": 30.05, "magnetic_order": "none", "dimensions_of_bonding": 3, "is_polar": false, "nearest_neighbours_Å": {"Pd–Br": 2.45, "Cd–Br": 2.57, "Rb–Br": 3.36}, "neighbours": {"Rb": "10 Br at 3.36 to 3.73 Å", "Cd": "5 Br at 2.57 to 2.98 Å", "Pd": "4 Br at 2.45 Å [PdBr₄ square, angles 87 to 93°]", "Br1": "2 Cd at 2.62 and 2.84 Å (96° apart) and 2 Rb at 3.73 Å", "Br2": "1 Cd at 2.57 Å and 2 Rb at 3.36 and 3.70 Å", "Br3": "1 Pd at 2.45 Å, 1 Cd at 2.98 Å (Pd–Br–Cd 87°) and 3 Rb (1 at 3.49, 1 at 3.54 and 1 at 3.56 Å)"}, "shortest_distances_of_other_pairs_Å": {"Cd–Pd": 3.75}, "lowest_mixture_of_other_formulas": [{"formula": "RbCdBr3", "space_group": "Pnma", "share_of_atoms": 0.769, "formation_energy_eV_per_atom": -1.463, "structure_is_from": "the Materials Project"}, {"formula": "PdBr2", "space_group": "P2_1/c", "share_of_atoms": 0.231, "formation_energy_eV_per_atom": -0.4, "structure_is_by_analogy": true}], "energy_above_that_mixture_meV_per_atom": 36}, "notes_on_the_results": {"notes": ["Through its 5 Br, Cd shares edges with 1 Cd and 1 Pd. Through its 4 Br, Pd shares edges with 2 Cd. That count leaves out Rb.", "No moments survive from a start with parallel spins.", "The band gap is indirect, from the zone-boundary point k = (0.5, 0.5, 0) to a point near k = (0.01, 0.51, −0.04). At their nearest, the two edges' k-points lie 0.27 Å⁻¹ apart. The least direct gap lies at the zone-boundary point k = (0.5, 0.5, 0). Here k is in the reciprocal axes of the conventional cell."], "on_the_method": {"known_error": "On compounds with a large volume per atom in our tests, it missed measured formation enthalpies by 0.06 eV per atom and volumes by 1.7% on average. Its competing phases and elements may have used any of our builds. Put on one zero, their energies agreed within 0.13 meV per atom in nine of ten, but about one magnetic run in fifty ended in another state."}}, "run_times": {"relaxation_and_ground_state": ["The learned potential PET-MAD, first guess at the structure, which DFT may not use (13 atoms): 15 s on 4 vCPUs (AMD EPYC).", "r²SCAN+rVV10 single point (13 atoms, 24 k-points, spin-polarised): 22 s on 4 vCPUs (Intel Xeon).", "r²SCAN+rVV10 single point (13 atoms, 108 k-points): 10 s on 16 vCPUs (Intel Xeon).", "r²SCAN+rVV10 relaxation (13 atoms, 24 k-points, 6 steps): 14 s on 16 vCPUs (Intel Xeon).", "r²SCAN+rVV10 single point with band energies, 2 runs (13 atoms, 30 k-points): 16 s (bands at 74 k-points) and 22 s (bands at 49 k-points) on 16 vCPUs (Intel Xeon).", "r²SCAN+rVV10 single point with band energies (13 atoms, 30 k-points, bands at 15 k-points): 22 s on 4 vCPUs (Intel Xeon).", "Together these used 20 vCPU-minutes."]}}